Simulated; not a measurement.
{"formula": "Y2Fe2CP2", "space_group": "C2/m", "property": "orbital make-up of the electronic states", "method": {"name": "r²SCAN, with Löwdin's projections of the states", "program": "our DFT code", "known_error": "In our tests on 61 crystals, our DFT code and VASP agreed within 0.05 eV on a centre and 1 point on a share nine times in ten, but another choice of orbitals often changes a share by 10 to 60% of itself, and typically moves a centre by 0.1 eV, or by 0.3 for an early metal's d and 0.7 for a metal's p."}, "notes": ["Our DFT code projects the states on free atoms' orbitals, made orthogonal by Löwdin's method, and our own script averages over energy, so counts and shares are approximate.", "A shell's centre is the mean energy of the middle 80% of its filled states, over all its element's atoms, and its marks are the means around their 10% and 90% points. Its count includes its share of the bonds, so a formally empty shell has one too.", "Energies are from the Fermi level, and states are counted down to −12 eV, or −17 for Y 4d, C 2p and P 3p. A shell may have gaps between its marks, so its centre is a mean and needn't be a level. Weight in a distant band can pull a mark far out, and the centre too.", "Densities of states are of both spins, and are converged to about 5%, except beside narrow peaks and in dips. Those at the Fermi level are averaged over about 0.1 eV, so beside a steep edge they take in its tail.", "The rest of the states lies in shells that aren't named, such as most elements' outer s, or in no orbital, as between the atoms. Most metals' empty p shells aren't projected on, so their neighbours' counts and shares take in part of that weight.", "The d shell of Y is wide enough to take in part of the neighbours' states, so its weight in the filled states and at the Fermi level can be too high.", "The remaining notes are on the crystal's structure and ground state.", "r²SCAN puts the magnetic metals Cr, Fe and Co too low in energy beside many of their compounds, so one that has been made can seem unstable, most of all where that element is among its competing phases.", "r²SCAN can give a metal moments that are too large, or that the real one lacks, and can choose the wrong order."], "caution": "The crystal's structure or ground state is in some doubt; see the notes after the results.", "values": {"filled_shells": {"Y 4d": {"electrons_per_atom": 2.2, "centre_eV": null, "lower_mark_eV": null, "upper_mark_eV": -0.6}, "Fe 3d": {"electrons_per_atom": 6.9, "centre_eV": -2.84, "lower_mark_eV": -5.2, "upper_mark_eV": -0.9}, "C 2p": {"electrons_per_atom": 3.3, "centre_eV": -4.01, "lower_mark_eV": -5.6, "upper_mark_eV": -1.7}, "P 3p": {"electrons_per_atom": 3.8, "centre_eV": -4.42, "lower_mark_eV": -6.0, "upper_mark_eV": -2.0}}, "states_at_the_fermi_level_per_eV_per_atom": 0.49, "mean_states_per_eV_per_atom_in_ranges_from_the_fermi_level": {"−1.5 to 0 eV": 0.52, "−0.3 to 0 eV": 0.4, "0 to 0.3 eV": 0.53, "0 to 1.5 eV": 0.61}, "shares_at_the_fermi_level_percent": {"Fe 3d": 49, "Y 4d": 30, "P 3p": 11, "C 2p": 4, "the rest": 7}, "states_at_the_fermi_level_per_eV_per_atom_of_its_element": {"Y 4d": 0.51, "Fe 3d": 0.84, "C 2p": 0.13, "P 3p": 0.18}}, "structure": {"cell": {"a": 10.636, "b": 3.751, "c": 6.591, "beta": 125.21}, "sites": [["Y", "4i", 0.4407, 0, 0.697], ["Fe", "4i", 0.1935, 0, 0.0812], ["C", "2a", 0, 0, 0], ["P", "4i", 0.1797, 0, 0.722]], "relaxed_in": "r²SCAN", "starting_structure": "a calculated one, made by putting other elements into a structure from the Materials Project or the Crystallography Open Database and relaxing it with the learned potential PET-OMat"}, "ground_state": {"method": "r²SCAN", "program": "our DFT code", "energy_above_hull_meV_per_atom": 176, "magnetic_order": "antiferromagnetic"}, "notes_on_the_results": {"notes": ["Part of Y 4d lies far down, among the s bands, which pull its lower mark down to −10.1 eV, and can pull its centre too, which comes out at −3.53 eV, so neither is given as a value.", "Within 1.5 eV of the Fermi level the density of states, per eV and atom and averaged over about 0.1 eV, is highest (0.89) at +1.15 eV. Within 1.5 eV of the Fermi level it is lowest (0.26) at −0.35 eV.", "The remaining notes are on the crystal's structure and ground state.", "In its magnetic order, a distortion shifts atoms by up to 0.01 Å, which is averaged out in the structure that is given."]}, "run_times": {"this_property": ["Our DFT code, r²SCAN single point with density of states (14 atoms, 294 k-points, 1,560-point k-mesh for the density of states, spin-polarised): 2.6 min on 16 vCPUs (AMD EPYC)."]}}